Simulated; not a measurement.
{"formula": "Li4SrBr6", "space_group": "Cmcm", "property": "refractive index and optical absorption", "method": {"name": "r²SCAN by independent particles, moved to HSE06's gap, without excitons, local fields, phonons or spin–orbit coupling", "program": "dft", "known_error": "In our tests on 54 crystals with direct gaps over 1.2 eV, it missed the refractive index measured below the gap by 3% on average, while Abbe numbers were about a quarter too high, and absorption near the edge was often only half the measured."}, "notes": ["The onsets rest on HSE06's gap, which is too narrow in such halides, and leave out excitons, which lower a real edge and so take back part of that error. In our tests on five, that gap lay from 1.5 eV under the measured edge of absorption to 0.3 above it.", "Coordinates of k are in the reciprocal axes of the conventional cell.", "The remaining notes are on the crystal's structure and ground state.", "The gap of a halide in r²SCAN is typically 25 to 35% too narrow, by our tests."], "caution": "Some of these results are doubtful; see the notes after them.", "structure": {"cell": {"a": 4.057, "b": 12.987, "c": 19.857}, "sites": [["Li", "8f", 0, 0.0962, 0.1206], ["Li", "8f", 0, 0.362, 0.0383], ["Sr", "4c", 0, 0.8381, 0.25], ["Br", "4a", 0, 0, 0], ["Br", "4c", 0, 0.1644, 0.25], ["Br", "8f", 0, 0.2753, 0.584], ["Br", "8f", 0, 0.4499, 0.1571]], "relaxed_in": "r²SCAN", "starting_structure": "a calculated one from the Alexandria database"}, "values": {"refractive_index_at_long_wavelengths": 1.81, "electronic_permittivity": 3.27, "refractive_index_at_589_nm": 1.84, "refractive_index_at_589_nm_by_polarisation": {"along a": 1.85, "along b": 1.84, "along c": 1.84}, "birefringence_at_long_wavelengths": 0.012, "birefringence_at_589_nm": 0.013, "abbe_number": 38, "onset_of_direct_absorption_at_1_per_μm_eV": 5.97, "onset_above_band_gap_eV": 0.31, "onset_of_direct_absorption_at_10_per_μm_eV": 6.48, "direct_absorption_at_589_nm_per_μm": 0, "efficiency_of_an_ideal_solar_cell_0.5_μm_thick_by_direct_absorption_percent": 0.0}, "ground_state": {"method": "r²SCAN", "program": "dft", "energy_above_hull_meV_per_atom": 17, "magnetic_order": "none"}, "notes_on_the_results": {"notes": ["Every transition is moved up by 0.64 eV, which makes the least direct gap 5.78 eV, as in HSE06. The band gap in HSE06 is 5.66 eV, and without phonons nothing is absorbed between the two.", "The transition across r²SCAN's least direct gap, at the zone-boundary point k = (0, 1, 0), is weak: its Kane energy 2|p|²/m is 0.01 eV, as a mean over polarisations (0.00 along a, 0.00 along b and 0.03 along c). That is summed over the 2 transitions within about 0.03 eV of the lowest. The first transition at that point whose mean Kane energy is 1 eV or more lies 0.23 eV higher.", "The polarisations' onsets lie close together: their spread, from where one reaches 1 per μm to where all do, is 0.06 eV.", "Up to 13 eV, the mean ε₂, smoothed by 0.1 eV, has a peak of 6.0 at 8.8 eV.", "Spin–orbit coupling, which is left out, narrows the least direct gap by 0.09 eV, and may move the onsets by as much."]}, "run_times": {"this_property": ["HSE06 single point with band energies (22 atoms, 15 k-points, bands at 5 k-points): 12 s on 16 vCPUs (AMD EPYC).", "r²SCAN single point with independent-particle optics (22 atoms, 40 k-points, 20-point k-mesh for the optics, 171 bands, k·p interpolation between the k-points): 1.7 min on 4 vCPUs (AMD EPYC).", "r²SCAN single point with independent-particle optics (22 atoms, 40 k-points, 1 k-point for the optics, 65 empty bands): 35 s on 4 vCPUs (Intel Xeon).", "Together these used 12 vCPU-minutes."]}}